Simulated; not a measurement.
{"defect": "a dangling bond on Ge, backed by two Si and one Ge", "passivant": "OH", "place": "1.4 Å into the Si₀.₅Ge₀.₅ from interface 1, relaxed Si₀.₅Ge₀.₅(001) under SiO₂", "stack": "SiO₂ on relaxed Si₀.₅Ge₀.₅(001)", "series": ["one dangling bond's passivants (at H107, a dangling bond on Ge, backed by two Si and one Ge) in a stack of SiO₂ on relaxed Si₀.₅Ge₀.₅(001), by the passivant", "OH on the dangling bonds in a stack of SiO₂ on relaxed Si₀.₅Ge₀.₅(001)", "OH, at the dangling bond that H107 leaves in a stack of SiO₂ on relaxed Si₀.₇₅Ge₀.₂₅(001), and in stacks of the same bonding, by the channel's share of Ge"], "model": "The clean cell has 212 atoms and is 11.1 × 11.1 Å in the plane. It repeats 18 Å of Si₀.₅Ge₀.₅ and 12 Å of amorphous SiO₂, with no vacuum. In the plane the Si₀.₅Ge₀.₅ has r²SCAN's lattice constant (a = 5.550 Å). The alloy is ordered, but its atoms that bond to the film's anions are all Si, and those that bear H are Ge. Its band edges are those of a 16-atom cell, which in r²SCAN lay within 0.06 eV (about 10% of the gap) of the mean of six random 64-atom ones. The film is one small, fully bonded network of about 2.2 g/cm³, which stands in for the glass. The channel's atoms with one, two and three bonds to O number 5, 2 and 1 at interface 1, and 4, 3 and 2 at interface 2. The cell is one of 48 networks that were annealed by switching bonds under a model of springs, with four H atoms on chosen sorts of site. The learned potential PET-MAD relaxed the lowest, and r²SCAN chose among eight for a low energy, a clean gap, a small field in the channel and a usual density. The cell was aged until 47 anneals and pushes with PET-MAD proposed nothing that r²SCAN put 0.01 eV lower. r²SCAN then relaxed its atoms and its period. A real interface has many local structures, and this is only one.", "method": "Plane-wave PAW DFT in our DFT code, with waves that fade out about a cutoff of 510 eV and end at 561, the one k-point (¼, ¼, ¼) and 0.01 eV of Gaussian smearing. The meta-GGA r²SCAN and the screened hybrid HSE06 each relaxed all the atoms, at a fixed lattice. The learned potential PET-MAD, which knows no charge, relaxed 12 starts of the bare defect and 50 with the passivant, and proposed their forms. Rough neutral single points, and then the relaxed states' orbitals, suggested which charges could be stable with the Fermi level between about -1.6 and 2.5 eV on HSE06's scale below. No charge past ±4 was tried, nor past ±2 in a cell that differs from the clean one only by an O atom or an added H. r²SCAN relaxed the likeliest forms, and any that were built by rule, with the charge +1, 0 or −1 when bare and 0 with the passivant. In each charge that the passivated one held, it also relaxed any new form among the lowest two that another learned potential found from those forms and 32 or more distortions. For the passivated defect that search had two rounds, whose starts and forms are counted together, repeats included. The second had more and other distortions, and handed up to twice as many forms to r²SCAN. HSE06 relaxed the lowest of them, and further starts. Each charge's lowest state was then solved again with a free spin and a search for lower electronic states. A charge counts only if it stays at the defect, and its periodic images are removed by this study's own solution of Komsa and Pasquarello's model for layered dielectrics. The single points are only of the charges that HSE06 holds. So small a cell can't show a shallow level. A layer's band edges are calculated apart, in the same functional on a k-mesh, and lined up by the potential at its inner atoms. They are the bulk material's, and lack a thin layer's confinement, though a monolayer's are those of the lone sheet. A crystal's have r²SCAN's shift from spin–orbit coupling, which nothing else has, and a glass's lie in the tails of its bands. No energy has vibrations or temperature.", "known_errors": "Against 10 measured activation energies of H₂'s reaction with dangling bonds and of the H's loss, with zero-point terms, HSE06 was 0.35 eV off on average (16% of their size). That missed our marks, but beat predicting no change between like cases. The others' mean misses were: HISS 0.36 eV (17%), r²SCAN 0.39 eV (18%). At the Si and Ge of a channel, its barriers counted from H₂ in the gas were on average 0.33 eV too low (21%), and its energies to free an H atom 0.48 eV too high (18%). Some of the measured barriers count from H₂ dissolved in the oxide, which could move that first error by 0.1 eV (6%) either way. Those are all in Si, SiGe, SiC or SiO₂, and no other material's, passivant's or step's energy was checked. r²SCAN's anharmonic X–H stretches were on average 2.6% from 12 measured ones, some of them on free surfaces. That failed our check, as it did no better between like cases than predicting no change. Against 10 measured levels of dangling bonds at Si and SiC under SiO₂, HSE06 was 0.58 eV off on average (28% of the gap). That failed our check, as it did no better between like cases than predicting no change. On Si its +1/0 levels were on average 0.31 eV too low (28%), and its 0/−1 levels 0.13 eV too high (12%). On SiC those of a C adatom over a second-layer C, which may not be the measured centre, were 2.01 eV too high (62%). Against 46 measured levels of main-group defects in bulk crystals, placed in the middle of such stacks' channels, HSE06 gave a value for 43, and was 0.13 eV off on average (7% of the gap). That missed our marks, but beat predicting no change between like cases. Against 24 measured levels of transition metals placed likewise, HSE06 was 0.18 eV off on average (13% of the gap). That passed our check. Against 9 measured levels in insulators, which are less surely assigned, HSE06 gave a value for 7, and was 0.54 eV off on average (8% of the insulator's calculated gap), mostly too low. That missed our marks, but beat predicting no change between like cases. Against 36 measured valence offsets at insulators, HSE06 was 0.73 eV off on average (36% of their size), mostly too low. That missed our marks, but beat predicting no change between like cases. HSE06's isotropic hyperfine couplings were a median of 22% from 9 measured ones. That missed our marks, but beat predicting no change between like cases. This stack's HSE06 barrier for electrons from Si₀.₅Ge₀.₅ into amorphous SiO₂, as a mean over its interfaces, is 0.82 eV (27%) under one laboratory's measurement. A 4×4 k-mesh moved r²SCAN's formation energies of seven defects by up to 0.03 eV (about 1%) in a stack on Si that is 12 Å wide, and a Si vacancy's by 0.18 eV (about 5%) in one of 11 Å. The search for forms had one round unless the method says two, and it can miss a lower one, above all in a glass. After one round, a harder search put some charge over 0.1 eV lower in r²SCAN in 18 of 70 random defects, by 0.55 eV on average (19% of those formation energies) and up to 1.3. After two, a third round did so in 8 of 50 others, by 0.47 eV on average (23% of those formation energies) and up to 1.0. A state with fewer than two unpaired electrons had our DFT code's light search for lower electronic states, and its standard one lowered none of 180 such states. In 139 defects, VASP's r²SCAN levels on the same structures differed by 0.02 eV on average (0.8% of the first layer's HSE06 gap). In 73 cases drawn at random, a wider search from another seed found a passivated form over 0.1 eV lower in r²SCAN for 21, by up to 3.44 eV (74% of its binding energy). In 69 cases, VASP's r²SCAN binding energy on the same structures differed by 0.03 eV on average (0.5%).", "notes": ["The stack was built round an H atom at this site, so a larger passivant may have less room than one that was there as the insulator grew.", "In each charge the search preferred forms in which the passivant stays as a cap on that atom. One with other bonds can be lower.", "With the passivant: No other charge was run, as no form had an orbital at the defect that could take one in that range. This cell can't show a shallow level.", "With the passivant: In charge 0 it lies 0.1 Å into the Si₀.₅Ge₀.₅ from interface 1, relaxed Si₀.₅Ge₀.₅(001) under SiO₂."], "conventions": "Edges, levels and orbitals count from each functional's own valence edge of Si₀.₅Ge₀.₅, where that layer comes nearest to the bare defect. A built-in field makes that edge vary with depth, which moves any energy that changes the charge. A binding energy is what it takes to remove the passivant, and a reaction energy is negative where passivation gives energy off. An energy at an edge or at mid-gap has the Fermi level there in Si₀.₅Ge₀.₅, and each defect in its lowest held charge. Atoms keep their numbers in the clean stack, added ones follow those, and z runs across the layers. Each near atom is at its periodic image nearest the defect, so a bond may cross the cell's edge. An IAO charge is an atom's charge in our DFT code's intrinsic atomic orbitals.", "band_edges_eV": {"HSE06": {"Si₀.₅Ge₀.₅": {"valence": 0.0, "conduction": 0.93}, "amorphous SiO₂": {"valence": -4.28, "conduction": 3.19}}, "HISS": {"Si₀.₅Ge₀.₅": {"valence": 0.0, "conduction": 1.18}, "amorphous SiO₂": {"valence": -4.83, "conduction": 3.71}}, "TASK": {"Si₀.₅Ge₀.₅": {"valence": 0.0, "conduction": 0.9}, "amorphous SiO₂": {"valence": -4.03, "conduction": 4.47}}, "r²SCAN": {"Si₀.₅Ge₀.₅": {"valence": 0.0, "conduction": 0.6}, "amorphous SiO₂": {"valence": -3.65, "conduction": 2.71}}, "G₀W₀ from HSE06, in the bulk crystal, on HSE06's scale, with no like correction to the defect's levels": {"known_error": "G₀W₀'s edges aren't shown to be better than the hybrids'. It has no vertex terms or vibrations, its gap of Si is 1.41 eV, or 26% over the 1.12 measured at room temperature, and a start from r²SCAN made seven crystals' gaps 6 to 15% narrower.", "Si₀.₅Ge₀.₅": {"valence": -0.55, "conduction": 0.62}}}, "binding_energy_eV": {"against a free OH radical": {"with both in charge 0": {"HSE06": 3.41, "HISS": 3.49, "r²SCAN": 3.54}, "at the valence edge": {"HSE06": 3.38, "HISS": 3.36, "r²SCAN": 3.54}, "at mid-gap": {"HSE06": 3.41, "HISS": 3.49, "r²SCAN": 3.54}, "at the conduction edge": {"HSE06": 3.09, "HISS": 3.21, "r²SCAN": 3.31}}}, "reaction_energy_at_mid-gap_eV": {"exchanging atoms with O₂ molecules and H₂ molecules": {"HSE06": -3.02, "HISS": -3.27, "r²SCAN": -3.09}, "from H₂O, giving off 1/2 H₂": {"HSE06": -0.4, "HISS": -0.51, "r²SCAN": -0.61}}, "effect on the gap of Si₀.₅Ge₀.₅": {"bare, it has a deep level in the gap; with the passivant, it is neutral across the gap": ["HSE06", "HISS", "r²SCAN"]}, "lowest_held_charges_as_the_Fermi_level_rises_through_that_gap": {"bare": {"HSE06": ["+1", "0", "−1"], "HISS": ["+1", "0", "−1"], "TASK": ["0", "−1"], "r²SCAN": ["0", "−1"]}, "passivated": {"HSE06": ["0"], "HISS": ["0"], "r²SCAN": ["0"]}}, "charge_transition_levels_eV": {"bare": {"+1/0": {"HSE06": 0.03, "HISS": 0.14, "TASK": -0.24, "r²SCAN": -0.22}, "0/−1": {"HSE06": 0.61, "HISS": 0.89, "TASK": 0.51, "r²SCAN": 0.37}}, "passivated": "No deep level was found."}, "agreement_of_the_functionals": {"spread_of_the_binding_energy_at_mid-gap": "0.13 eV, or 4% of HSE06's binding energy", "all_give_the_reaction_with_the_elements_one_sign": true, "all_give_one_effect_on_the_gap": true}, "bare_at_mid-gap_in_HSE06": [{"charge": "0", "net_spin_moment_mu_B": 1, "atoms": [{"atom": "Ge100", "bonds_angstrom": {"Si92": 2.366, "Si97": 2.428, "Ge93": 2.439}, "bond_angles_degrees": [100.7, 109.2, 119.4], "iao_charge": -0.04, "iao_charge_in_the_clean_stack": 0.01}], "largest_move_of_a_host_atom_angstrom": {"within 5 Å": 0.09, "beyond": 0.07}, "hirshfeld_spins": {"Ge100": 0.52}, "hyperfine_couplings_MHz": [{"atom": "Ge100", "isotope": "Ge-73", "isotropic": -144.2, "principal_values": [-197.7, -117.5, -117.4]}, {"atom": "Si83", "isotope": "Si-29", "isotropic": -34.2, "principal_values": [-39.3, -32.4, -31.0]}, {"atom": "Si97", "isotope": "Si-29", "isotropic": -18.9, "principal_values": [-26.8, -15.4, -14.4]}, {"atom": "Ge77", "isotope": "Ge-73", "isotropic": -14.3, "principal_values": [-18.1, -12.5, -12.2]}], "localised_orbitals": [{"eV": -0.28, "spin": "up", "filling": 1.0, "share_on_the_near_atoms": 0.72, "largest_shares": {"Ge100": 0.38, "Ge93": 0.06, "Si92": 0.06}}, {"eV": 1.0, "spin": "down", "filling": 0.0, "share_on_the_near_atoms": 0.65, "largest_shares": {"Ge100": 0.32, "Si92": 0.06, "Ge93": 0.05}}], "included_correction_for_periodic_images_eV": 0.0}], "passivated_in_HSE06": [{"charge": "0", "net_spin_moment_mu_B": 0, "atoms": [{"atom": "O213", "bonds_angstrom": {"H214": 0.962, "Ge100": 1.779}, "bond_angles_degrees": [115.6], "iao_charge": -0.8}, {"atom": "H214", "bonds_angstrom": {"O213": 0.962}, "iao_charge": 0.37}, {"atom": "Ge100", "bonds_angstrom": {"O213": 1.779, "Si92": 2.36, "Si97": 2.442, "Ge93": 2.467}, "bond_angles_degrees": [99.1, 99.4, 104.4, 108.5, 118.6, 123.8], "iao_charge": 0.42, "iao_charge_in_the_clean_stack": 0.01}], "new_bonds_angstrom": {"Ge100–O213": 1.78, "O213–H214": 0.96}, "largest_move_of_a_host_atom_angstrom": {"within 5 Å": 0.2, "beyond": 0.17}, "included_correction_for_periodic_images_eV": 0.0, "near_atoms_angstrom": {"O213": [-0.29, -0.28, 0.36], "H214": [0.44, -0.04, 0.95], "Ge100": [-0.15, 0.32, -1.31], "O183": [0.5, 2.63, 0.6], "O156": [1.47, -0.32, 2.32], "O195": [-2.06, 2.03, 0.43], "Si97": [-1.84, 2.08, -1.22], "O201": [2.66, -1.51, 0.26], "Si92": [-1.21, -1.45, -2.44], "Si117": [-0.92, 2.66, 1.39], "Ge93": [1.91, 1.27, -2.26], "Si123": [2.88, -0.89, 1.74], "O165": [-0.63, 2.04, 2.84], "O182": [-2.79, -2.36, 0.6], "Si124": [0.64, -1.06, 3.52], "Si99": [-2.97, -2.21, -1.04], "O185": [0.24, -2.53, 3.02], "O203": [-0.67, -0.26, 3.98], "O151": [3.91, 0.34, 1.77], "Si83": [-2.42, -0.07, -3.89], "Ge82": [0.46, 2.71, -3.68]}}], "hydrogen's_vibrations_in_r²SCAN": {"charge": "0", "stretches_with_only_that_bond's_atoms_moving_per_cm": [{"bond": "O213–H214", "length_angstrom": 0.965, "with_H": {"harmonic": 3694, "anharmonic_fundamental": 3478}, "with_D": {"harmonic": 2689, "anharmonic_fundamental": 2575}}]}, "higher_forms_with_the_passivant": {"charge 0": {"r²SCAN": [{"eV_higher": 0.07, "net_spin_moment_mu_B": 0, "new_bonds_angstrom": {"Ge100–O213": 1.8, "O213–H214": 0.96}}]}}, "run_times": ["r²SCAN relaxation in our DFT code, 10 runs (211 to 212 atoms): 49 to 339 s each on 16 vCPUs (AMD EPYC, Intel Xeon).", "search of the defect's forms with the learned potential PET-MAD, 3 runs (211 to 213 atoms): 132 to 346 s each on 16 vCPUs (AMD EPYC, Intel Xeon).", "r²SCAN single point with a search for lower states in our DFT code, 4 runs (211 to 212 atoms): 142 to 267 s each on 16 vCPUs (AMD EPYC, Intel Xeon).", "r²SCAN rough single points on the proposed forms in our DFT code, 6 runs (211 to 213 atoms): 31 to 127 s each on 16 vCPUs (AMD EPYC 9755, Intel Xeon).", "HSE06 relaxation in our DFT code (212 atoms): 384 s on 16 vCPUs (AMD EPYC).", "HSE06 single point with a search for lower states in our DFT code, 2 runs (212 to 213 atoms): 34 to 36 s each on one H100.", "HSE06 relaxation in our DFT code, 3 runs (211 atoms): 19 to 25 s each on one H200.", "HSE06 single point with a search for lower states in our DFT code, 3 runs (211 atoms): 31 to 44 s each on one H200.", "HISS single point with a search for lower states in our DFT code, 3 runs (211 atoms): 619 to 1,422 s each on 32 vCPUs (Intel Xeon).", "HISS single point with a search for lower states in our DFT code (212 atoms): 56 s on one H200.", "TASK single point with a search for lower states in our DFT code, 4 runs (211 to 212 atoms): 108 to 232 s each on 16 vCPUs (AMD EPYC, Intel Xeon).", "r²SCAN relaxation in our DFT code, 6 runs (213 atoms): 11 to 17 s each on one H100.", "relaxations with a learned potential, and not DFT, 2 runs (213 atoms): 8 to 19 s each on one shared H100.", "r²SCAN single point with a search for lower states in our DFT code (213 atoms): 12 s on one H100.", "HSE06 relaxation in our DFT code (213 atoms): 19 s on one H100.", "HISS single point with a search for lower states in our DFT code (213 atoms): 48 s on one H100.", "r²SCAN displacements of hydrogen in our DFT code (213 atoms): 476 s on 16 vCPUs (AMD EPYC 9755)."]}